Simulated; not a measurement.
{"formula": "NaClO4·H2O", "space_group": "C2/c", "property": "electronic permittivity and Born charges", "method": {"name": "HSE06 perturbation theory, with the ions held, on the structure from r²SCAN", "program": "dft", "known_error": "In our tests of HSE06 on 19 crystals without moments, the electronic permittivity was typically 2% from the measured one, and at worst 35% too low, but no tested crystal was molecular or hydrogen-bonded."}, "notes": ["The indices and the reflectance, at normal incidence, hold well below the gap and above the vibrations, and the polarisability is by Clausius and Mossotti's relation. A single permittivity is a mean over directions, and the single index and the reflectance follow from the mean electronic permittivity. The principal indices are listed lowest first, and the birefringence is their spread.", "Tensors have x along a and y in the plane of a and b, and a Born tensor is that of the atom at its site's listed position, with a row for each direction of the field. An element's sites are numbered in the structure's order.", "The structure's stability wasn't tested in HSE06.", "The remaining notes are on the crystal's structure and ground state.", "The gap in r²SCAN is typically 20 to 30% too narrow, by our tests."], "values": {"electronic_permittivity": 2.02, "refractive_index": 1.42, "principal_refractive_indices": [1.405, 1.429, 1.433], "birefringence": 0.028, "reflectance_below_the_gap": 0.03, "electronic_polarisability_Å3_per_formula_unit": 6.6, "electronic_permittivity_tensor": [[1.99, 0, -0.03], [0, 2.04, 0], [-0.03, 0, 2.03]], "born_charges_e": [{"site": "Na1", "mean": 1.14, "tensor": [[1.1, 0.13, -0.13], [0.01, 1.07, 0.01], [0.02, 0.09, 1.24]]}, {"site": "Na2", "mean": 1.14, "tensor": [[1.2, 0, -0.09], [0, 1.29, 0], [0.03, 0, 0.95]]}, {"site": "H1", "mean": 0.48, "tensor": [[0.4, 0.02, -0.02], [0.05, 0.5, -0.03], [-0.08, -0.02, 0.53]]}, {"site": "H2", "mean": 0.51, "tensor": [[0.43, -0.08, -0.09], [-0.09, 0.54, 0.2], [-0.11, 0.33, 0.55]]}, {"site": "Cl", "mean": 3.23, "tensor": [[3.17, -0.04, -0.04], [0.06, 3.22, 0.17], [-0.02, 0.06, 3.29]]}, {"site": "O1", "mean": -1.13, "tensor": [[-0.99, 0.41, -0.1], [0.47, -1.52, 0.35], [-0.15, 0.4, -0.88]]}, {"site": "O2", "mean": -1.08, "tensor": [[-0.94, 0.45, -0.1], [0.44, -1.53, 0.22], [-0.11, 0.26, -0.79]]}, {"site": "O3", "mean": -0.89, "tensor": [[-0.88, 0.04, 0.01], [0, -0.85, -0.11], [0.02, -0.18, -0.95]]}, {"site": "O4", "mean": -1.17, "tensor": [[-0.7, 0.07, 0.04], [0.06, -0.85, -0.1], [0.01, -0.03, -1.97]]}, {"site": "O5", "mean": -1.07, "tensor": [[-1.64, -0.02, 0.41], [0, -0.7, -0.02], [0.4, 0.01, -0.87]]}]}, "structure": {"cell": {"a": 15.365, "b": 5.502, "c": 10.93, "beta": 109.79}, "sites": [["Na", "4c", 0.25, 0.25, 0], ["Na", "4e", 0, 0.5392, 0.25], ["H", "8f", 0.1072, 0.426, 0.5187], ["H", "8f", 0.1467, 0.3082, 0.422], ["Cl", "8f", 0.1274, 0.0262, 0.1962], ["O", "8f", 0.068, 0.1814, 0.6459], ["O", "8f", 0.0758, 0.2485, 0.1554], ["O", "8f", 0.1274, 0.4638, 0.4461], ["O", "8f", 0.1611, 0.0158, 0.3377], ["O", "8f", 0.2044, 0.0183, 0.1493]], "relaxed_in": "r²SCAN", "starting_structure": "a measured one from the Crystallography Open Database"}, "ground_state": {"method": "r²SCAN", "program": "dft", "energy_above_hull_meV_per_atom": 46, "magnetic_order": "none"}, "run_times": {"this_property": ["HSE06 single point (36 atoms, 9 k-points): 14 s on 16 vCPUs (AMD EPYC).", "HSE06 DFPT permittivity and Born charges with their ground state (36 atoms, 9 k-points, further k-points of its own for the field's response): 71 s on 16 vCPUs (AMD EPYC).", "Together these used 23 vCPU-minutes."]}}